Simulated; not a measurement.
{"formula": "WSe2", "space_group": "P6_3/mmc", "property": "point defect", "of": {"defect": "Na on W's site"}, "method": {"name": "r²SCAN+rVV10 supercell at one k-point, searched from several starting structures in PBEsol, corrected for its size, and set against HSE06's band edges, with the energies of the states that are stable or nearly so from a larger supercell of 114 atoms", "program": "VASP 6.6.1, with our DFT code for the band edges and the permittivity, and pydefect 0.10.1 for the correction", "known_error": "This sort of defect wasn't checked systematically, but donors' levels deeper than 0.1 eV were 0.4 eV from measured ones on average, and anion vacancies' 0.6 eV; formation energies were 0.5 eV off for Schottky and Frenkel pairs, nearly all in halides, and a like calculation of neutral oxygen vacancies was 0.8 eV off; those tests had no larger supercell."}, "notes": ["Charges from +1 to −3 were calculated, in a supercell of 54 atoms whose images lie 9.9 Å apart. There, at one mean-value k-point, away from Γ, VASP relaxed 22 defect structures with PBEsol, and then, with r²SCAN+rVV10, the best at each charge that the defect held. A relaxation stops, often at its first step in the second functional, once it is predicted to gain under 4 meV more in the first or 8 meV in the second, and that gain is counted. One that runs out of steps may have up to 50 meV left. The size correction (after Kumagai and Oba) uses a static permittivity of 6.4 to 14.6 by axis.", "Each charge's spin was chosen at a k-point that splits degenerate levels, and in PBEsol unless another came close there, so a higher one may be the true one. This Na has no valence electron left to give once the defect's charge is −3, so at −1 the further holes are on the host's atoms. Only the nearest neighbours are listed, so longer bonds may be left out.", "The remaining notes are on the crystal's structure and ground state.", "The gap in r²SCAN+rVV10 is typically 20 to 30% too narrow, by our tests."], "caution": "Some of these results are doubtful; see the notes after them.", "values": {"host_band_gap_eV": 1.5, "stable_charges": [0, -1, -2], "transition_levels": [{"charges": "0/-1", "above_valence_band_eV": 0.47, "below_conduction_band_eV": 1.03}, {"charges": "-1/-2", "above_valence_band_eV": 0.91, "below_conduction_band_eV": 0.59}], "formation_energy_with_fermi_level_at_valence_band_top_eV": {"0": 3.98, "-1": 4.45, "-2": 5.36, "-3": 6.95}, "formation_energy_with_fermi_level_in_mid_gap_eV": 3.7, "growth_for_these_energies": {"favours_the_defect": "most", "chemical_potentials_from_elements_at_0_K_eV": {"Na": -1.99, "W": -1.8}, "in_equilibrium_with": ["solid NaSe₃ (structure by analogy)", "solid Na₂Se₃ (structure by analogy)"]}, "unpaired_electrons": {"0": 1, "-1": null, "-2": null}, "capture_of_a_carrier": {"charge_before": -2, "captures": "hole", "zero_phonon_line_eV": 0.91, "relaxation_energy_eV": 0.06, "mean_phonon_energy_meV": null, "huang_rhys_factor": null, "classical_barrier_to_nonradiative_capture_eV": null, "emission_peak_if_radiative_eV": 0.85, "emission_width_at_300_K_eV": 0.13}}, "structure": {"cell": {"a": 3.3, "c": 13.149}, "sites": [["W", "2c", "1/3", "2/3", 0.25], ["Se", "4f", "1/3", "2/3", 0.6233]], "relaxed_in": "r²SCAN+rVV10", "starting_structure": "a measured one from the Crystallography Open Database"}, "ground_state": {"method": "r²SCAN+rVV10", "program": "our DFT code", "energy_above_hull_meV_per_atom": 0, "magnetic_order": "none"}, "notes_on_the_results": {"notes": ["Aligned by the mean electrostatic potential, HSE06's valence-band top lies 0.18 eV below r²SCAN+rVV10's, and its conduction-band bottom 0.20 eV above r²SCAN+rVV10's, whose gap is 1.12 eV with the supercell's settings. These values leave out spin–orbit coupling, which narrows the ground state's gap by 0.08 eV. Unless it is said below, a deep level stays put while those edges move, so its depth changes by that edge's shift.", "With r²SCAN+rVV10, VASP also relaxed the states that are stable or nearly so in a larger supercell, of 114 atoms whose images lie 14.4 Å apart, and corrected them likewise. That changed their energies by −0.10 eV at +1, −0.19 eV at 0, −0.14 eV at −1, −0.26 eV at −2 and −0.14 eV at −3. The results include those changes, while the structures, the relaxation that follows a capture and any other state's energy are the first cell's. Counting from the valence-band top, the first cell alone gave (+1/0) at 0.01 eV; (0/−1) at 0.42 eV; (−1/−2) at 1.03 eV; (−2/−3) at 1.48 eV. A still larger cell might move (−1/−2) and the formation energy by up to as much again, either way.", "No positive state was found to be stable in the gap (though the crossing (+1/0) lies only 0.08 eV inside the valence band).", "At a charge of −2, with one unpaired electron and 75% of the atoms' spin on four W, it has 6 Se at 2.66 Å, where W had 6 Se at 2.53 Å. At a charge of −1, it has 6 Se at 2.65 to 2.69 Å, where W had 6 Se at 2.53 Å. At a charge of 0, with one unpaired electron and 58% of the atoms' spin on three W, it has 6 Se at 2.65 to 2.68 Å, where W had 6 Se at 2.53 Å.", "At a charge of −2 the defect can capture a hole from the valence-band top, which frees 0.91 eV. The atoms then move, by 2.2 amu^½ Å in mass-weighted distance, and give 0.06 eV to phonons, so the emission peaks at 0.85 eV. They relax too little within the cell for the phonons' energy to be told from noise, but by a classical estimate the band is 0.13 eV wide at half its height at 300 K. As it came, that energy is 17 meV, for a Huang–Rhys factor of 3.2, which is only for information. The two states' parabolas cross 3.2 eV up, which is the classical barrier to capture without light. Any error in HSE06's gap passes into these energies. With so little relaxation the barrier can't be told from noise either. In our tests in GaN, this method's emission peaks were 0.15 to 0.9 eV too low.", "The spin isn't settled, since in the first supercell, with two unpaired electrons the charge of −1 lies only about 0.05 eV higher than with none; and with three unpaired electrons the charge of −2 lies only about 0.06 eV higher than with one.", "These further numbers aren't settled. At a charge of 0 the search for a trapped hole found one that is bound by 0.39 eV, but only 14% of it lies on its leading atom. The distortion that traps the hole costs 0.07 eV, so that its light would peak at 1.04 eV.", "These numbers aren't settled, and are only for information. With the Fermi level at the valence-band top, the formation energy came out at 4.06 eV at a charge of +1.", "The functionals r²SCAN+rVV10, HSE06 and DD-RSH-CAM agree that this defect can turn negative (an acceptor level), and that it is stable at a charge of 0, −1 and −2. A level counts here however deep it is, and needn't dope the crystal. Of the levels that can be compared, (0/−1) differs most: r²SCAN+rVV10, HSE06 and DD-RSH-CAM put it 31%, 32% and 34% of the way up their gaps, and differ by 3% of the gap. These results aren't independent: each hybrid starts from r²SCAN+rVV10's structures and spins and tries no other charge, and r²SCAN+rVV10 takes HSE06's band edges.", "Across a series of dopants on W's site in this crystal, r²SCAN+rVV10, HSE06 and DD-RSH-CAM mostly agree on the trend of the levels that all three give as values. Among 15 dopants, 109 pairs of those levels have the same charges and lie at least 5% of the gap apart in some functional, and all three put 108 of these pairs in the same order. That leaves out any level that one of them doesn't settle, on which they may agree less. On whether a dopant can turn positive, negative, both or neither anywhere in the gap, they agree for 13 of the 15 whose stable charges all three give."]}, "run_times": {"this_property": ["Our DFT code, r²SCAN single point, 2 runs (6 atoms): 4 s (363 k-points) and 6 s (98 k-points) on 4 vCPUs.", "Our DFT code, r²SCAN single point with band energies, 3 runs (6 atoms): from 4 s (98 k-points, bands at 27 k-points) to 15 s (243 k-points, bands at 4 k-points) on 4 vCPUs, summing to 28 s.", "Our DFT code, HSE06 single point with band energies (6 atoms, 128 k-points, bands at 3 k-points): 21 s on 16 vCPUs (AMD EPYC).", "Our DFT code, r²SCAN DFPT Γ-point phonons, permittivity and Born charges with their ground state (6 atoms, 128 k-points, further k-points of its own for the field's response): 44 s on 4 vCPUs (AMD EPYC 9R45).", "pydefect, finite-size charge corrections, 41 runs: 2 to 4 s each on 4 vCPUs, summing to 95 s.", "Its runs, timed or not, include those on the perfect crystal, and any on an element, but not those behind its hull of competing phases."]}}